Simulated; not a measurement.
{"step": "CHCHCCHO* → CHCHCCO* + H*", "face": "Ru(10-15)", "about": "Part of a network of reactions for the thermal atomic layer deposition of Ru on itself. The slab was cut from the crystal at rev-vdW-DF2's lattice (a = 2.711, c = 4.276 Å), and is 7.2 Å thick, with its lowest 50% of atoms held. It has narrow (0001) terraces, between steps of both close-packed sorts. In rev-vdW-DF2's tests of this slab with Cl, CO and an adatom, a finer k-mesh than the energies' moved an energy of adsorption by up to 0.01 eV (0.6%), a wider cell (where the site was the same) by 0.01 eV (0.6%), and more held layers by 0.13 eV (7.0%), where the percentages are of those energies' mean size.", "method": "Plane-wave PAW DFT in our DFT code. rev-vdW-DF2 made the structures and vibrations, from starts that learned potentials proposed, and r²SCAN+rVV10, optB88-vdW and RPBE are single points on those structures. optB88-vdW is close kin to rev-vdW-DF2, so their agreement shows little, and RPBE has no dispersion, so it binds large fragments too weakly. A star marks what is adsorbed. Each fragment is alone in its cell on a clean face, where a film that grows is crowded and rough. Energies are electronic, with no zero-point energy unless they say so. The slab is Ru80, with its lowest 40 atoms held, in a cell of 1.35 nm² by 22.5 Å, with a dipole correction. Its k-mesh is 2×2 shifted for structures and 3×3 for energies, which are extrapolated from a Gaussian smearing of 0.2 eV. Each energy had a search for lower electronic states. rev-vdW-DF2's also tested for a magnet, and the other methods have spin only where it found one. Wavenumbers are with the slab held still, so by the reduced mass the stretch of a bond to one of its atoms is too low, by up to about half where that atom is much the lighter. Reactants and products are each at their lowest found, and apart, from runs that aren't among those timed here. Atoms count as bonded within 1.22 times the sum of their covalent radii plus 0.1 Å, and hollows of different stacking aren't told apart.", "search": "The learned potential PET-MAD began 18 scans and 40 guesses with the bonds half made, and refined the lowest, which it also tried at 24 other places. Another learned potential climbed from 32 copies of the lowest tops. DFT tried 4 of the lowest paths, and a lower one may exist. Moves between sites and conformers are taken to be faster than the step. One calculator jumped between all these structures, which is the likely cause of any warning on its trajectory's energy.", "known_errors": ["Against 15 barriers of small molecules on Ru, Rh, Ir and NiAl, derived from measurements (three are those of functionals that match molecular beams, one of them RPBE), the mean absolute error was 0.41 eV (46% of the mean size) in rev-vdW-DF2, 0.50 (55%) in r²SCAN+rVV10, 0.35 (39%) in optB88-vdW and 0.16 (18%) in RPBE. On average rev-vdW-DF2 put the 7 from the gas 0.56 eV (77%) too low, the 5 splittings on the surface 0.29 eV (31%) too low and the 3 recombinations 0.28 eV (22%) too high. In rev-vdW-DF2, 29 differences between them of over 0.2 eV (0.87 on average) were 58% off, and 86% had the right sign. So rev-vdW-DF2 missed our pass mark (0.2 eV and 25%, with differences under 50% off and 85% right in sign). RPBE met it. Trends between faces are barely tested. No measured case had a halogen, a precursor or a large ligand, or was on Mo or a silicide.", "A random 162 steps were searched again on PET-MAD alone, about three times as hard and from another seed. In rev-vdW-DF2 its top was over 0.1 eV lower (about 14% of a typical barrier) in 24, and that much higher in 11. Only 10 of the lower ones were converged saddles that lead to the products, and those were at most 0.5 eV lower.", "As a test of the program alone, VASP made r²SCAN+rVV10 single points on the same structures for 1099 steps of smaller fragments without spin. Its barriers differed from our DFT code's by a mean 0.004 eV (0.6% of their mean size), and by at most 0.03."], "outcome": "The top is a saddle that was converged on DFT's forces, with a negative curvature along its mode. DFT relaxations from its two sides gave the structures before and after it. Those could stop at 0.05 eV/Å, so either may be a shelf and no true minimum.", "top_above_the_reactants_eV": {"rev-vdW-DF2": 0.73, "r²SCAN+rVV10": 0.73, "optB88-vdW": 0.82, "RPBE": 0.91, "range": "0.18 eV, 23% of their mean size (0.09 eV without RPBE)"}, "reaction_energy_eV": {"rev-vdW-DF2": -0.09, "r²SCAN+rVV10": -0.12, "optB88-vdW": 0.02, "RPBE": -0.09, "range": "0.14 eV, of values near zero (0.14 eV without RPBE)", "signs": "too near zero to tell"}, "rates": {"about": "By transition-state theory, at kT/h over the highest in free energy of the top and the two sides, with no tunnelling, diffusion or count of equivalent paths. Where two fragments meet, a constant is per site, and is to be multiplied by both coverages. The adsorbate's atoms vibrate harmonically on a rigid slab, with imaginary modes and those under 50 cm⁻¹ raised to that, which understates the entropy of what is loosely bound.", "°C": [200, 300, 400], "forward": {"rev-vdW-DF2_zero_point_change_to_the_top_eV": -0.2, "rev-vdW-DF2_prefactor_over_the_top_at_300_°C_per_s": "1.1e+13", "log10_rate_constant_per_s": {"rev-vdW-DF2": [7.3, 8.3, 9.1], "r²SCAN+rVV10": [7.2, 8.3, 9.1], "optB88-vdW": [6.3, 7.6, 8.5], "RPBE": [5.4, 6.8, 7.8], "range": [1.9, 1.5, 1.3], "range_without_RPBE": [1.0, 0.7, 0.6]}}, "backward": {"rev-vdW-DF2_zero_point_change_to_the_top_eV": -0.03, "rev-vdW-DF2_prefactor_over_the_top_at_300_°C_per_s": "9.8e+12", "log10_rate_constant_per_s": {"rev-vdW-DF2": [4.6, 6.1, 7.1], "r²SCAN+rVV10": [4.3, 5.8, 6.9], "optB88-vdW": [4.8, 6.2, 7.3], "RPBE": [2.6, 4.5, 5.8], "range": [2.2, 1.7, 1.5], "range_without_RPBE": [0.5, 0.4, 0.4]}}}, "in_rev-vdW-DF2": {"apart": {"CHCHCCHO*": "C to 2 Ru (×2); C to 1 Ru; O to 2 Ru", "CHCHCCO*": "C to 2 Ru (×3); C to 1 Ru; O to 2 Ru", "H*": "H to 2 Ru"}, "along_the_path": {"before": {"eV_against_the_top_on_the_structures_mesh": -0.34, "parting_C6–H7_Å": 1.13, "bonded": "C to 2 Ru (×3); O to 2 Ru"}, "top": {"eV_against_the_top_on_the_structures_mesh": 0.0, "parting_C6–H7_Å": 1.6, "bonded": "C to 2 Ru (×2); C to 3 Ru; H to 1 Ru; O to 2 Ru"}, "after": {"eV_against_the_top_on_the_structures_mesh": -0.58, "parting_C6–H7_Å": 3.04, "bonded": "C to 2 Ru (×2); C to 3 Ru; H to 3 Ru; O to 2 Ru"}}, "at_the_top": {"bonds_to_the_slab_Å": {"C1–Ru(s)": [2.06, 2.18], "C5–Ru(s)": [2.09, 2.13], "C6–Ru(s)": [2.13, 2.32, 2.47], "H7–Ru(s)": [1.69], "O8–Ru(s)": [2.15, 2.21]}, "own_bonds_Å": {"C1–H2": 1.1, "C1–C3": 1.44, "C3–H4": 1.11, "C3–C5": 1.44, "C5–C6": 1.45, "C6–O8": 1.34}, "bader_charge_e": -1.31, "bader_charges_e": {"C1": -0.32, "H2": 0.04, "C3": -0.1, "H4": 0.04, "C5": -0.28, "C6": 0.4, "H7": -0.05, "O8": -1.03}, "work_function_eV": {"clean": 4.87, "with_it": 4.77}, "d_band_centre_of_the_bonded_atoms_when_clean_eV": -1.44, "largest_move_of_a_slab_atom_Å": 0.17, "wavenumbers_cm-1": "821i 148 156 298 307 329 396 447 475 490 542 567 622 718 803 946 1020 1106 1169 1198 1329 1729 2811 2972", "structure_Å": "C1 0.00 0.00 0.71; H2 -0.30 -0.86 1.33; C3 -0.81 1.18 0.86; H4 -1.76 1.09 1.44; C5 -0.30 2.50 0.60; C6 -1.18 3.65 0.43; H7 -2.65 3.53 1.05; O8 -0.69 4.89 0.62; Ru(s) -0.43 -0.25 -1.41; Ru(s) 1.87 0.01 -0.14; Ru(s) -0.69 2.46 -1.50; Ru(s) 1.64 2.71 -0.15; Ru(s) -1.02 5.21 -1.48; Ru(s) -3.04 3.57 -0.59; Ru(s) 1.32 5.40 -0.13"}}, "run_times": ["a search for a fragment's poses with the learned potential PET-MAD (88 atoms): 1,139 s on 16 vCPUs (Intel Xeon).", "a search for a step's saddles with the learned potential PET-MAD (88 atoms): 1,931 s on 16 vCPUs (Intel Xeon).", "rev-vdW-DF2 search for a saddle and its ends in our DFT code, with the learned potential PET-MAD choosing the steps, 2 runs (88 atoms): 1,073 to 1,809 s each on 16 vCPUs (AMD EPYC, Intel Xeon).", "rev-vdW-DF2 relaxation of a slab in our DFT code (80 atoms): 45 s on 16 vCPUs (AMD EPYC).", "rev-vdW-DF2 single point on a slab in our DFT code, with a search for lower electronic states, 3 runs (80 to 88 atoms): 29 to 506 s each on 16 vCPUs (AMD EPYC).", "r²SCAN+rVV10 single point on a slab in our DFT code, with a search for lower electronic states, 2 runs (80 to 88 atoms): 156 to 342 s each on 16 vCPUs (AMD EPYC, Intel Xeon).", "optB88-vdW single point on a slab in our DFT code, with a search for lower electronic states, 2 runs (80 to 88 atoms): 54 to 55 s each on 16 vCPUs (AMD EPYC).", "RPBE single point on a slab in our DFT code, with a search for lower electronic states, 2 runs (80 to 88 atoms): 37 to 49 s each on 16 vCPUs (AMD EPYC).", "searches for saddles and their ends with a learned potential, and not DFT (88 atoms): 11 s on one shared H100.", "rev-vdW-DF2 force constants of an adsorbate by finite differences in our DFT code, 2 runs (88 atoms): 498 to 1,141 s each on 16 vCPUs (AMD EPYC, Intel Xeon)."]}